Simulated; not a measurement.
{"formula": "In0.867Sc0.133N", "space_group": "P6_3mc", "property": "random alloy", "of": {"alloy": "In1-xScxN", "x": 0.133}, "method": {"name": "r²SCAN on a special quasirandom cell of 120 atoms, at 0 K and without the entropy of mixing; the gap is HSE06's without spin–orbit coupling, self-consistent on one k-point, plus what a dense mesh adds in the end members, and with degenerate band edges averaged", "program": "The DFT code, and icet 4.0 for the arrangement", "known_error": "In our tests on 14 alloys of tetrahedral semiconductors, the gap (with spin–orbit coupling, where that was calculated) was on average 0.2 eV narrower than the measured one (mostly at low temperature)."}, "notes": ["The distances are means over each shared site's 4 nearest atoms.", "Our list of phases has no other structure of this formula, so none was compared."], "structure": {"cell": {"a": 3.541, "c": 5.68}, "sites": [[{"In": 0.867, "Sc": 0.133}, "2b", "1/3", "2/3", 0], ["N", "2b", "1/3", "2/3", 0.3808]], "relaxed_in": "r²SCAN", "starting_structure": "one between the relaxed InN and ScN, both begun in the structure of InN, which is a measured one from the Crystallography Open Database"}, "values": {"band_gap_eV": 1.32, "band_gap_with_spin_orbit_eV": 1.32, "gap_type": "direct", "valence_top_at": "Γ", "conduction_bottom_at": "Γ", "bowing_at_this_x_eV": null, "end_members_gaps_in_this_structure_eV": {"InN": 0.67}, "mixing_energy_meV_per_atom": 27.3, "interaction_parameter_eV_per_shared_site": 0.473, "formation_energy_eV_per_atom": -0.334, "density_g_per_cm3": 6.43, "volume_Å3_per_atom": 15.42, "volume_above_vegards_law_percent": 0.6, "mean_nearest_neighbour_distances_Å": {"In–N": 2.16, "Sc–N": 2.11}}, "ground_state": {"method": "r²SCAN", "program": "dft", "energy_above_hull_meV_per_atom": 43}, "notes_on_the_results": {"notes": ["The bowing has no value, since the end members' structures differ too much. Taken as they stand, the gaps would give −2.30 eV.", "That figure is of the gap at Γ, which is 0.67 eV in InN and 3.54 in ScN.", "In the form that it relaxes to, ScN has a gap of 1.48 eV.", "ScN relaxes far from this structure, into space group P6_3/mmc, and the mixing energy and Vegard's law are taken from that form.", "Among measured and predicted phases the hull is of InN (P6_3mc) and ScN (Fm-3m), and lies 16 meV per atom below those end members.", "The structure is the supercell's average, in InN's symmetry, and the atoms lie up to 0.08 Å from its sites. A learned potential took the relaxation's first steps, and DFT finished it.", "The formation energy is relative to tetragonal In, hcp Sc (ferromagnetic in r²SCAN, unlike the real metal; the moments lower it by about 40 meV per atom) and N₂ molecules."]}, "run_times": {"this_property": ["r²SCAN single point, 10 runs (4 atoms): from 1 s (900 k-points) to 13 s (144 k-points, spin-polarised) on 4 vCPUs, summing to 40 s.", "r²SCAN relaxation, 6 runs (4 atoms): from 2 s (448 k-points, 2 steps) to 20 s (75 k-points, 12 steps) on 4 vCPUs, summing to 52 s.", "r²SCAN relaxation, 2 runs: 10 s (4 atoms, 4,332 k-points, 2 steps) and 11 min (120 atoms, 2×2×2 k-mesh, 4 steps) on 16 vCPUs (Intel Xeon).", "r²SCAN single point with band energies, 6 runs (4 atoms): from 1 s (567 k-points, bands at 6 k-points) to 9 s (847 k-points, bands at 300 k-points) on 4 vCPUs, summing to 19 s.", "r²SCAN single point with band energies (120 atoms, 1 k-point, bands at 1 k-point): 68 s on 16 vCPUs (AMD EPYC).", "The learned potential PET-MAD, first guess at the structure, which DFT may not use (4 atoms): 13 s on 4 vCPUs (Intel Xeon).", "The learned potential PET-MAD, relaxations of the shaken end members, with the choice of their supercell (120 atoms): 42 s on 4 vCPUs (Intel Xeon).", "HSE06 single point with band energies, 4 runs (4 atoms, bands at 2 k-points): from 10 s (384 k-points) to 20 s (320 k-points) on 16 vCPUs, summing to 63 s.", "icet and the learned potential PET-MAD, search for a special quasirandom structure, and its relaxation to start DFT from (120 atoms): 58 s on 4 vCPUs (AMD EPYC).", "r²SCAN+SOC single point with band energies, 2 runs (4 atoms, 30 k-points, bands at 2 k-points): 4 to 6 s each on 4 vCPUs (AMD EPYC).", "HSE06 single point with unfolded bands (120 atoms, 1 k-point, bands at 1 k-point): 27 min on 16 vCPUs (Intel Xeon).", "Together these used 11 vCPU-hours.", "Its runs, timed or not, include those on its pure end members."]}}